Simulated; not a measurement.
{"formula": "C6H10O3N2·H2O", "space_group": "P1", "property": "orbital make-up of the electronic states", "method": {"name": "r²SCAN+rVV10, with Löwdin's projections of the states", "program": "our DFT code", "known_error": "In our tests on 61 crystals, our DFT code and VASP agreed within 0.05 eV on a centre and 1 point on a share nine times in ten, but another choice of orbitals often changes a share by 10 to 60% of itself, and typically moves a centre by 0.1 eV, or by 0.3 for an early metal's d and 0.7 for a metal's p."}, "notes": ["Our DFT code projects the states on free atoms' orbitals, made orthogonal by Löwdin's method, and our own script averages over energy, so counts and shares are approximate.", "A shell's centre is the mean energy of the middle 80% of its filled states, over all its element's atoms, and its marks are the means around their 10% and 90% points. Its count includes its share of the bonds, so a formally empty shell has one too.", "Energies are from the valence-band top, and states are counted down to −12 eV. A shell may have gaps between its marks, so its centre is a mean and needn't be a level. Weight in a distant band can pull a mark far out, and the centre too.", "The shares of the highest filled and the lowest empty state are means over any states that are degenerate with them. Those within 0.3 eV can differ, since a flatter band nearby can outweigh that state.", "The rest of the states lies in shells that aren't named, such as most elements' outer s, or in no orbital, as between the atoms.", "The remaining notes are on the crystal's structure and ground state.", "In a crystal of molecules, the gap in r²SCAN+rVV10 was typically 35 to 45% narrower than by G₀W₀ in our tests."], "caution": "Some of these results are doubtful; see the notes after them.", "structure": {"cell": {"a": 4.636, "b": 5.076, "c": 8.139, "alpha": 94.98, "beta": 91.7, "gamma": 100.89}, "sites": [["C", "1a", 0, 0, 0], ["C", "1a", 0.0434, 0.359, 0.8015], ["C", "1a", 0.5321, 0.0328, 0.6296], ["C", "1a", 0.6814, 0.2904, 0.5637], ["C", "1a", 0.7551, 0.2333, 0.3829], ["C", "1a", 0.838, 0.1554, 0.8899], ["H", "1a", 0.0797, 0.5789, 0.6062], ["H", "1a", 0.1376, 0.887, 0.9279], ["H", "1a", 0.1375, 0.1359, 0.0943], ["H", "1a", 0.2238, 0.6016, 0.2555], ["H", "1a", 0.3496, 0.562, 0.0822], ["H", "1a", 0.5298, 0.7942, 0.8128], ["H", "1a", 0.5234, 0.4267, 0.5664], ["H", "1a", 0.5582, 0.1206, 0.3139], ["H", "1a", 0.7093, 0.2751, 0.9674], ["H", "1a", 0.6949, 0.5498, 0.2748], ["H", "1a", 0.8415, 0.8604, 0.0628], ["H", "1a", 0.9245, 0.1092, 0.3787], ["O", "1a", 0.2881, 0.4707, 0.8672], ["O", "1a", 0.3232, 0.886, 0.5487], ["O", "1a", 0.4051, 0.6393, 0.1955], ["O", "1a", 0.8661, 0.478, 0.3159], ["N", "1a", 0.639, 0.9696, 0.7723], ["N", "1a", 0.9496, 0.4217, 0.6572]], "relaxed_in": "r²SCAN+rVV10", "starting_structure": "a measured one from the Crystallography Open Database"}, "values": {"filled_shells": {"C 2p": {"electrons_per_atom": 2.6, "centre_eV": -5.15, "lower_mark_eV": -9.1, "upper_mark_eV": -2.2}, "H 1s": {"electrons_per_atom": 0.6, "centre_eV": -5.55, "lower_mark_eV": -10.3, "upper_mark_eV": -2.0}, "O 2p": {"electrons_per_atom": 4.8, "centre_eV": -3.1, "lower_mark_eV": -7.2, "upper_mark_eV": -0.4}, "N 2p": {"electrons_per_atom": 3.8, "centre_eV": -5.13, "lower_mark_eV": -10.1, "upper_mark_eV": -0.4}}, "shares_within_0.3_eV_of_the_valence_band_top_percent": {"O 2p": 58, "N 2p": 22, "C 2p": 13, "H 1s": 5, "the rest": 2}, "shares_within_0.3_eV_of_the_conduction_band_bottom_percent": {"C 2p": 51, "O 2p": 18, "N 2p": 16, "H 1s": 5, "the rest": 11}, "shares_of_the_highest_filled_state_percent": {"O 2p": 66, "C 2p": 16, "N 2p": 11, "H 1s": 3, "the rest": 3}, "shares_of_the_lowest_empty_state_percent": {"C 2p": 51, "N 2p": 15, "O 2p": 15, "H 1s": 6, "the rest": 13}}, "ground_state": {"method": "r²SCAN+rVV10", "program": "our DFT code", "energy_above_hull_meV_per_atom": 129, "magnetic_order": "none"}, "notes_on_the_results": {"notes": ["What a shell has below the lowest energy that is counted, as in the 2s bands of N, O and F, is left out, so its count can be short. That limit may run through a band here, so the marks and centres of H 1s and N 2p may depend on it.", "The remaining notes are on the crystal's structure and ground state.", "Its volume ends 8% smaller than in the measured structure from which it began. The calculation leaves out thermal and zero-point expansion.", "Another structure of this formula, a measured one (COD 2010804) in space group P2_1, made of separate C₆H₁₂O₄N₂ molecules, lies 6 meV per atom below the crystal."]}, "run_times": {"this_property": ["Our DFT code, r²SCAN+rVV10 single point with density of states (24 atoms, 90 k-points, 924-point k-mesh for the density of states): 81 s on 16 vCPUs (Intel Xeon)."]}}